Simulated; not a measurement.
{"material": "Ba(110) on BaO(001) (rock salt structure)", "family": "metal films on oxides and halides", "design": {"metal": "Ba(110)", "substrate": "BaO(001)"}, "interface": "Ba(110) on BaO(001) (rock salt structure)", "metal_structure": "bcc", "model": "A clean film on a clean face, at 0 K. It is strained to a common cell with at least six of its atoms to a layer, and never to a smaller one or a multiple of that, even where the two lattices match, so it usually meets the face at many different sites. The work of adhesion is the work to part them, or twice the metal's surface energy if that is less. The contact angle follows from it by the Young–Dupré equation.", "method": "r²SCAN+rVV10 with PAW at 450 eV, in the DFT code. The learned potential PET-MAD searched for the face's reconstruction and the film's placing, and DFT relaxed the lowest that it found, with the ceramic's lower half held and the film's outer layers rigid. There is no dipole correction. Each material's crystal and surface energy, and an insulator's band edges, were calculated once beforehand, and aren't among this design's timed runs.", "check_against_measurements": {"summary": "The work of adhesion was compared with published wetting, mostly read at second hand (Harding 1970, Ogino 1973, Li 1992, Gladkikh 2015, and others). Nearly all is of liquid drops, whose works were divided by 0.78, the median ratio of the liquids' measured tensions to the calculated surface energies. On 46 pairs, changes were 0.73 J/m² off, against 0.84 for predicting none, but changes of substrate alone were no better than predicting none, and Fe, Co and Ni on silica came out about 1 J/m² too low. So the least change is supported only for a change of metal. A single contact angle, fitted to all pairs, does better, at 0.60. Pairs that reacted in the laboratory were left out, though some are allowed here, such as Ti on MgO. The angle was not scored, and the height and the barrier are unchecked. Three pairs that were found later, on Y₂O₃ and BaTiO₃, were missed by 0.4 to 0.6 J/m², and leave those figures nearly as they are. Only 16 of the listed crystals were compared, so the rest are unchecked, as are films of Sb, Bi and compounds.", "properties": {"work of adhesion": {"bar": "missed, with an error in a change of 0.73 J/m² where at most 0.45 was allowed, and 73% of signs right where 80% were needed", "least_change_taken_as_resolved": "0.8 J/m²"}}, "failed": {"a work of adhesion's change between two substrates": "an error in a change of 0.68 J/m², against a bar of 0.45 and 0.60 for predicting no change"}}, "warnings": ["A barrier below about 1 eV may be no barrier at all, since r²SCAN's Fermi level stops near its own conduction edge, which lies up to 0.8 eV below HSE06's."], "caution": "Some of these results are doubtful; see the notes after them.", "work_of_adhesion_J_per_m2": 0.55, "work_to_part_J_per_m2": 0.55, "work_to_part_before_sides_relax_J_per_m2": 0.98, "work_to_part_by_PET_MAD_J_per_m2": 0.37, "given_back_as_sides_relax_J_per_m2": {"film": 0.15, "ceramic": 0.28}, "contact_angle_degrees": 68, "metal_surface_energy_J_per_m2": 0.4, "ceramic_surface_energy_mean_of_both_faces_J_per_m2": 0.56, "first_layer_above_highest_ceramic_atom_angstrom": 2.59, "first_layer_to_nearest_ceramic_atom": {"Ba–Ba": {"least_angstrom": 3.76, "mean_angstrom": 3.84, "film_atoms": 8, "film_atoms_near_the_least": 8, "near_means_within_angstrom": 0.35}, "Ba–O": {"least_angstrom": 2.61, "mean_angstrom": 2.64, "film_atoms": 8, "film_atoms_near_the_least": 8, "near_means_within_angstrom": 0.35}}, "in_the_top_angstrom_of_a_cell_of_the_bare_face": "1 Ba and 1 O", "area_angstrom2": 137.0, "film_principal_strains": [0.0119, -0.046], "angle_as_laid_between_film_shortest_in_plane_bond_and_face_shortest_repeat_degrees": 26.6, "k_mesh": [3, 2, 1], "electron_barrier_with_HSE06_edges_eV": -0.2, "ceramic_HSE06_gap_on_its_mesh_eV": 3.27, "barrier_range_over_the_middle_atoms_eV": 0.78, "barrier_definition": "The bulk's HSE06 conduction edge, lined up on the electrostatic potential at the slab's middle atoms, less the slab's r²SCAN+rVV10 Fermi level. The range is the span of those atoms' line-ups. That span is between single sites of a thin, relaxed slab, and isn't the mean's error. In 173 test designs the innermost atoms alone moved the mean by at most about 0.25 eV.", "bulk_HSE06_and_r2SCAN_edges_seconds_on_16_CPUs": 16, "registry": "Every atom of the first layer ends atop one O of the ceramic, within 0.49 Å sideways.", "structure_relaxed_by_PET_MAD": {"cell_angstrom": [[3.902, 7.803, 0.0], [-15.607, 3.902, 0.0], [0.0, 0.0, 30.152]], "elements": ["Ba", "Ba", "Ba", "Ba", "Ba", "Ba", "Ba", "Ba", "Ba", "O", "O", "O", "O", "O", "O", "O", "O", "O", "Ba", "Ba", "Ba", "Ba", "Ba", "Ba", "Ba", "Ba", "Ba", "O", "O", "O", "O", "O", "O", "O", "O", "O", "Ba", "Ba", "Ba", "Ba", "Ba", "Ba", "Ba", "Ba", "Ba", "O", "O", "O", "O", "O", "O", "O", "O", "O", "Ba", "Ba", "Ba", "Ba", "Ba", "Ba", "Ba", "Ba", "Ba", "Ba", "Ba", "Ba", "Ba", "Ba", "Ba", "Ba", "Ba", "Ba", "Ba", "Ba", "Ba", "Ba", "Ba", "Ba", "Ba", "Ba", "Ba", "Ba", "Ba", "Ba", "Ba", "Ba"], "positions_angstrom": [[-9.756, 5.848, 5.5], [-9.756, 9.75, 5.5], [-5.854, 5.848, 5.5], [-5.854, 9.75, 5.5], [-1.952, 5.848, 5.5], [-5.854, 1.947, 5.5], [-13.657, 5.848, 5.5], [1.949, 5.848, 5.5], [-1.952, 1.947, 5.5], [-11.732, 7.787, 5.596], [3.875, 7.787, 5.596], [-7.83, 7.787, 5.596], [-11.732, 3.886, 5.596], [-3.928, 7.787, 5.596], [-7.83, 3.886, 5.596], [-0.027, 3.886, 5.596], [-0.027, 7.787, 5.596], [-3.928, 3.886, 5.596], [-11.705, 3.902, 8.231], [-11.705, 7.803, 8.231], [-7.803, 3.902, 8.231], [-7.803, 7.803, 8.231], [-3.902, 3.902, 8.231], [-3.902, 7.803, 8.231], [0.0, 0.0, 8.231], [0.0, 3.902, 8.231], [0.0, 7.803, 8.231], [-9.754, 5.852, 8.231], [-9.754, 9.754, 8.231], [-5.852, 5.852, 8.231], [-5.852, 9.754, 8.231], [-1.951, 5.852, 8.231], [-5.852, 1.951, 8.231], [-13.656, 5.852, 8.231], [1.951, 5.852, 8.231], [-1.951, 1.951, 8.231], [-9.7, 5.851, 10.92], [-9.724, 9.692, 10.929], [-5.874, 5.922, 10.925], [-5.915, 9.753, 10.932], [-1.958, 5.869, 10.98], [-5.915, 2.002, 11.034], [-13.606, 5.792, 11.049], [1.977, 5.816, 10.984], [-1.947, 1.942, 10.969], [-11.616, 7.748, 11.281], [-15.66, 3.899, 11.237], [-7.807, 7.806, 10.798], [-11.741, 3.802, 11.26], [-3.996, 7.871, 11.299], [-7.771, 4.014, 11.253], [0.054, 3.902, 11.239], [-0.068, 7.804, 11.238], [-3.863, 3.906, 11.225], [-7.872, 11.276, 13.95], [-7.186, 15.479, 13.917], [-11.431, 15.59, 13.893], [-11.938, 11.645, 13.883], [-15.878, 11.702, 13.866], [-15.429, 15.626, 13.827], [-19.407, 16.07, 13.929], [-20.078, 11.852, 13.938], [-5.773, 11.754, 17.632], [-7.726, 7.852, 17.289], [-8.866, 14.444, 17.533], [-10.72, 10.594, 17.702], [-13.522, 13.792, 17.526], [-15.397, 9.89, 17.704], [-16.346, 16.906, 17.693], [-18.223, 13.029, 17.512], [-8.171, 11.312, 21.11], [-6.22, 15.214, 21.11], [-11.097, 14.238, 21.11], [-13.048, 10.337, 21.11], [-15.974, 13.263, 21.11], [-14.024, 17.165, 21.11], [-18.901, 16.189, 21.11], [-20.852, 12.288, 21.11], [-5.733, 11.8, 24.652], [-7.684, 7.898, 24.652], [-8.659, 14.726, 24.652], [-10.61, 10.825, 24.652], [-13.536, 13.751, 24.652], [-15.487, 9.849, 24.652], [-16.462, 16.677, 24.652], [-18.413, 12.775, 24.652]]}, "structure_relaxed_by_DFT": {"cell_angstrom": [[3.902, 7.803, 0.0], [-15.607, 3.902, 0.0], [0.0, 0.0, 30.152]], "elements": ["Ba", "Ba", "Ba", "Ba", "Ba", "Ba", "Ba", "Ba", "Ba", "O", "O", "O", "O", "O", "O", "O", "O", "O", "Ba", "Ba", "Ba", "Ba", "Ba", "Ba", "Ba", "Ba", "Ba", "O", "O", "O", "O", "O", "O", "O", "O", "O", "Ba", "Ba", "Ba", "Ba", "Ba", "Ba", "Ba", "Ba", "Ba", "O", "O", "O", "O", "O", "O", "O", "O", "O", "Ba", "Ba", "Ba", "Ba", "Ba", "Ba", "Ba", "Ba", "Ba", "Ba", "Ba", "Ba", "Ba", "Ba", "Ba", "Ba", "Ba", "Ba", "Ba", "Ba", "Ba", "Ba", "Ba", "Ba", "Ba", "Ba", "Ba", "Ba", "Ba", "Ba", "Ba", "Ba"], "positions_angstrom": [[-9.756, 5.848, 5.5], [-9.756, 9.75, 5.5], [-5.854, 5.848, 5.5], [-5.854, 9.75, 5.5], [-1.952, 5.848, 5.5], [-5.854, 1.947, 5.5], [-13.657, 5.848, 5.5], [1.949, 5.848, 5.5], [-1.952, 1.947, 5.5], [-11.732, 7.787, 5.596], [3.875, 7.787, 5.596], [-7.83, 7.787, 5.596], [-11.732, 3.886, 5.596], [-3.928, 7.787, 5.596], [-7.83, 3.886, 5.596], [-0.027, 3.886, 5.596], [-0.027, 7.787, 5.596], [-3.928, 3.886, 5.596], [-11.705, 3.902, 8.231], [-11.705, 7.803, 8.231], [-7.803, 3.902, 8.231], [-7.803, 7.803, 8.231], [-3.902, 3.902, 8.231], [-3.902, 7.803, 8.231], [0.0, 0.0, 8.231], [0.0, 3.902, 8.231], [0.0, 7.803, 8.231], [-9.754, 5.852, 8.231], [-9.754, 9.754, 8.231], [-5.852, 5.852, 8.231], [-5.852, 9.754, 8.231], [-1.951, 5.852, 8.231], [-5.852, 1.951, 8.231], [-13.656, 5.852, 8.231], [1.951, 5.852, 8.231], [-1.951, 1.951, 8.231], [-9.689, 5.859, 10.908], [-9.717, 9.692, 10.905], [-5.886, 5.925, 10.905], [-5.919, 9.75, 10.918], [-1.967, 5.878, 10.937], [-5.909, 2.001, 10.96], [-13.601, 5.808, 10.966], [1.971, 5.826, 10.938], [-1.947, 1.95, 10.913], [-11.623, 7.758, 11.235], [-15.635, 3.899, 11.17], [-7.806, 7.805, 10.78], [-11.731, 3.834, 11.222], [-3.976, 7.853, 11.241], [-7.772, 3.977, 11.22], [0.042, 3.894, 11.19], [-0.039, 7.805, 11.175], [-3.877, 3.905, 11.156], [-7.886, 11.36, 13.881], [-7.236, 15.505, 13.852], [-11.459, 15.56, 13.81], [-11.898, 11.662, 13.785], [-15.838, 11.739, 13.792], [-15.437, 15.624, 13.761], [-19.405, 15.992, 13.87], [-20.012, 11.826, 13.861], [-5.766, 11.753, 17.596], [-7.72, 7.848, 17.139], [-8.844, 14.477, 17.491], [-10.699, 10.634, 17.636], [-13.544, 13.753, 17.486], [-15.444, 9.85, 17.617], [-16.364, 16.86, 17.63], [-18.244, 12.996, 17.469], [-8.174, 11.314, 21.096], [-6.223, 15.215, 21.096], [-11.1, 14.24, 21.096], [-13.051, 10.338, 21.096], [-15.977, 13.264, 21.096], [-14.026, 17.166, 21.096], [-18.903, 16.191, 21.096], [-20.854, 12.289, 21.096], [-5.735, 11.801, 24.638], [-7.686, 7.9, 24.638], [-8.661, 14.728, 24.638], [-10.612, 10.826, 24.638], [-13.538, 13.752, 24.638], [-15.489, 9.851, 24.638], [-16.465, 16.678, 24.638], [-18.415, 12.777, 24.638]]}, "notes_on_the_results": {"known_limit": "The size of a negative barrier is unsure. Such a value says only that this method finds no barrier, with r²SCAN+rVV10's Fermi level above even HSE06's bulk conduction edge. Electrons can then enter the ceramic and bend its bands over 1 to 3 nm, so the value depends on the depth at which it's read, which here is the middle of a thin slab. On TiO₂ and titanates, and less so on NaTaO₃ and WO₃, a negative value may come more from the line-up than from bending, as it depends on which atoms place the edge. Which atoms place the edge correctly wasn't established.", "warnings": ["The first layer's atoms have moved sideways against one another by 1.3 Å in rms, so that layer has turned or rearranged under the rest of the film, and the results are for that structure. In PET-MAD this placing takes 0.37 J/m² to part, against a median of 0.37 for all 16.", "The ceramic's top, from which the height is taken, is at its highest O, and 0.29 Å above the bare face's. Of the atoms in its outer 1 Å, 8 of 9 O have risen by 0.29 to 0.38 Å. The rest have kept their heights within 0.1 Å."]}, "run_times": ["search of a film's placings with PET-MAD (86 atoms): 86 s on 16 vCPUs (AMD EPYC).", "r²SCAN+rVV10 relaxation of a slab, 5 runs (32 to 86 atoms): 25 to 210 s each on 16 vCPUs (AMD EPYC).", "r²SCAN+rVV10 levels of a slab (86 atoms): 46 s on 16 vCPUs (AMD EPYC)."]}